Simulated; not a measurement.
{"formula": "TiSnO3", "space_group": "R-3", "property": "dielectric response", "method": {"name": "r²SCAN perturbation theory for the field, and r²SCAN+rVV10 finite displacements for the vibrations, at 0 K", "program": "dft", "known_error": "In our tests against measurements, in r²SCAN, electronic permittivities over 5, in transition metals' compounds, were typically 16% too high (12 crystals), and static ones from 20 to 40 were 16% off (20, mostly measured at room temperature)."}, "notes": ["In our tests on crystals that have gaps under 1.5 eV and no Pb or Bi, the electronic permittivity was up to 40% off.", "The indices and the reflectance, at normal incidence, hold well below the gap and above the vibrations, and the polarisability is by Clausius and Mossotti's relation. A single permittivity is a mean over directions, and the single index and the reflectance follow from the mean electronic permittivity. The principal indices are listed lowest first, and the birefringence is their spread.", "Tensors have x along a and y in the plane of a and b, and a Born tensor is that of the atom at its site's listed position, with a row for each direction of the field.", "The listed frequencies are harmonic, at Γ and transverse, with each degenerate set given once. Stability away from Γ wasn't calculated.", "The values leave out spin–orbit coupling.", "The remaining notes are on the crystal's structure and ground state.", "The gap in r²SCAN+rVV10 is typically 20 to 30% too narrow, by our tests."], "structure": {"cell": {"a": 5.062, "c": 20.54}, "sites": [["Ti", "6c", 0, 0, 0.1701], ["Sn", "6c", 0, 0, 0.393], ["O", "18f", 0.0012, 0.3555, 0.5519]], "relaxed_in": "r²SCAN+rVV10", "starting_structure": "a calculated one from the Materials Project"}, "values": {"static_permittivity": 22.8, "electronic_permittivity": 5.72, "ionic_permittivity": 17.1, "refractive_index": 2.39, "principal_refractive_indices": [2.244, 2.462, 2.462], "birefringence": 0.218, "reflectance_below_the_gap": 0.168, "electronic_polarisability_Å3_per_formula_unit": 11.1, "static_permittivity_tensor": [[29.3, 0, 0], [0, 29.3, 0], [0, 0, 9.78]], "electronic_permittivity_tensor": [[6.06, 0, 0], [0, 6.06, 0], [0, 0, 5.03]], "born_charges_e": [{"site": "Ti", "mean": 5.57, "tensor": [[6.64, 0.26, 0], [-0.26, 6.64, 0], [0, 0, 3.44]]}, {"site": "Sn", "mean": 2.94, "tensor": [[2.82, -0.07, 0], [0.07, 2.82, 0], [0, 0, 3.17]]}, {"site": "O", "mean": -2.84, "tensor": [[-3.36, -0.1, -0.87], [0.02, -2.94, 1.59], [-0.63, 1.13, -2.21]]}], "infrared_active_frequencies_cm-1": [189, 191, 261, 366, 406, 497, 580, 661], "permittivity_that_each_adds": [3.17, 0.62, 8.53, 0.09, 3.24, 0.57, 0.77, 0.1], "other_optical_frequencies_cm-1": [83, 117, 169, 217, 363, 397, 452, 473, 564, 708], "highest_polar_longitudinal_frequency_cm-1": 741}, "measured": ["Measured: highest zone-centre phonon 706 cm⁻¹ (powder, 300 K, Raman)."], "ground_state": {"method": "r²SCAN+rVV10", "program": "dft", "energy_above_hull_meV_per_atom": 27, "magnetic_order": "none"}, "notes_on_the_results": {"notes": ["Of the 17.1 that the ions add to the mean permittivity, 8.53 comes from the vibration at 261 cm⁻¹ (kinetic energy 50% Ti and 47% O), 3.24 from that at 406 cm⁻¹ (95% O) and 3.17 from that at 189 cm⁻¹ (41% Sn, 38% O and 21% Ti). The polar vibrations' mean frequency, weighted by what each adds and taken over inverse squares, is 258 cm⁻¹.", "The lowest optical vibration's kinetic energy is 99% Ti, and the highest one's 98% O.", "The structure's symmetry forbids piezoelectricity."]}, "run_times": {"this_property": ["r²SCAN+rVV10 finite-difference Γ-point phonons with their ground state (10 atoms, 108 k-points): 4.7 min on 16 vCPUs (AMD EPYC).", "r²SCAN DFPT permittivity and Born charges with their ground state (10 atoms, 108 k-points, 144-point k-mesh for the field's response in a reduced basis): 91 s on 16 vCPUs (AMD EPYC).", "Together these used 99 vCPU-minutes."]}}